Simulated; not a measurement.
{"step": "SiCl4* → SiCl3* + Cl*", "covered_by": "(Cp)*, 6 in the cell, or 3.3 a nm²", "abbreviations": {"Cp": "cyclopentadienyl, C5H5"}, "face": "C54-TiSi₂(111)", "about": "Part of a network of reactions for the thermal atomic layer deposition of TiSi2 on itself. The slab was cut from the crystal at rev-vdW-DF2's lattice (a = 4.805, b = 8.267, c = 8.541 Å), and is 6.9 Å thick, with its lowest 42% of atoms held and Si outermost. In rev-vdW-DF2 it had the lowest surface energy of 26 endings of 9 low-index faces that aren't polar, each in its smallest cell, at chemical potentials midway between those of the film's equilibria with its two neighbouring solids. In rev-vdW-DF2's tests of this slab with Cl, CO and an adatom, a finer k-mesh than the energies' moved an energy of adsorption by up to 0.01 eV (1.1%), a wider cell (where the site was the same) by 0.006 eV (0.5%), and more held layers by 0.04 eV (3.5%), where the percentages are of those energies' mean size. The film is taken to be this form of the crystal, though it may grow in another, or be amorphous.", "method": "Plane-wave PAW DFT in our DFT code. rev-vdW-DF2 made the structures and vibrations, from starts that learned potentials proposed, and r²SCAN+rVV10, optB88-vdW and RPBE are single points on those structures. optB88-vdW is close kin to rev-vdW-DF2, so their agreement shows little. RPBE has no dispersion, so it binds large fragments too weakly, to the slab and to each other. A star marks what is adsorbed. Energies are electronic, with no zero-point energy unless they say so. PET-MAD ran with D3 dispersion. The slab is Ti32Si64, with its lowest 40 atoms held, in a cell of 1.82 nm² by 25 Å, with a dipole correction. Its k-mesh is 2×2 shifted for structures and 2×2 shifted for energies, which are extrapolated from a Gaussian smearing of 0.2 eV. Each energy had a search for lower electronic states. rev-vdW-DF2's also tested for a magnet, and the other methods have spin only where it found one. In a bond or a structure the slab's atoms are marked (s) and the layer's (l), and z is from the slab's highest atom under the layer alone. Atoms count as bonded within 1.22 times the sum of their covalent radii plus 0.1 Å, and hollows of different stacking aren't told apart. Wavenumbers are with the slab held still, so by the reduced mass the stretch of a bond to one of its atoms is too low, by up to about half where that atom is much the lighter. The layer is held still too, so the stretch of a heavy atom's bond to one of its light atoms can be several times too low. The layer's copies are spectators, and whatever the equation names is added to them. Every structure has that same count, which stay whole on the slab but are arranged anew, and its energy is taken against the layer alone, as its own search arranged it, which needn't be the lowest way. What is added can squeeze the spectators into the rest of a small cell, which can cost more than on a wide face at this coverage. Only a metal atom that is added, bare or in a complex, may bond to spectators, and not if one of its ligands is their like. Any other bond to one counts as another species, and so as another step. Whether such a layer would form, or last at a process's temperature, isn't tested here. Each reactant and product is at its lowest found, in a cell of its own with the whole layer. But SiCl4* was sought by landing the free molecule, so a lower form may lie behind a barrier. A path may pass through such a form, and the values still count from the given one.", "the_layer_alone_in_rev-vdW-DF2": {"copies_by_their_bonds": {"C to 1 Si": 5, "C to 1 Si and 1 Ti; H to 1 Ti": 1}}, "search": "The learned potential PET-MAD began 18 scans and 40 guesses with the bonds half made, tried tops in 96 further arrangements of the spectators, and refined the lowest. DFT tried 1 of its lowest paths, and a lower one may exist. Moves between sites, of the spectators too, are taken to be faster than the step.", "known_errors": ["Against 15 barriers of small molecules on Ru, Rh, Ir and NiAl, derived from measurements (three are those of functionals that match molecular beams, one of them RPBE), the mean absolute error was 0.41 eV (46% of the mean size) in rev-vdW-DF2, 0.50 (55%) in r²SCAN+rVV10, 0.35 (39%) in optB88-vdW and 0.16 (18%) in RPBE. On average rev-vdW-DF2 put the 7 from the gas 0.56 eV (77%) too low, the 5 splittings on the surface 0.29 eV (31%) too low and the 3 recombinations 0.28 eV (22%) too high. In rev-vdW-DF2, 29 differences between them of over 0.2 eV (0.87 on average) were 58% off, and 86% had the right sign. So rev-vdW-DF2 missed our pass mark (0.2 eV and 25%, with differences under 50% off and 85% right in sign). RPBE met it. Trends between faces are barely tested. No measured case had a halogen, a precursor or a large ligand, or was on Mo or a silicide.", "That check is of clean faces. Among spectators only two values were checked, water's binding among O on Ru and CO's barrier to burning among O on Rh (with 0.44 of a layer, against the measured 0.5), and the mean absolute error was 0.18 eV (20% of the mean size) in rev-vdW-DF2, 0.33 (37%) in r²SCAN+rVV10, 0.18 (21%) in optB88-vdW and 0.27 (30%) in RPBE. These are too few for a pass.", "A lower arrangement may exist. A fragment that is no step's reactant has seldom had such a start.", "Of 161 random states and tops on covered faces, a search twice as long from another seed found one lower by over 0.1 eV for 29 (18%), by 1.12 eV at most, and only a higher one for 25. It found one for 1 of the 2 that had none.", "In 14 random cases with no spin in the narrower cells, VASP's r²SCAN+rVV10 gave the saddles' heights over their two ends within 0.008 eV of this program's on average (1.0% of their mean size), and 0.04 eV at worst."], "outcome": "The top is a saddle that was converged on DFT's forces, with a negative curvature along its mode. DFT relaxations from its two sides gave the structures before and after it. Those could stop at 0.05 eV/Å, so either may be a shelf and no true minimum.", "top_above_the_reactants_eV": {"covered": {"rev-vdW-DF2": 1.07, "r²SCAN+rVV10": 1.43, "optB88-vdW": 1.04, "RPBE": 1.93, "range": "0.89 eV, 65% of their mean size (0.39 eV without RPBE)"}, "clean": {"rev-vdW-DF2": 0.61, "r²SCAN+rVV10": 0.75, "optB88-vdW": 0.66, "RPBE": 0.91}}, "top_above_the_free_molecule_eV": {"covered": {"rev-vdW-DF2": 0.66, "r²SCAN+rVV10": 1.0, "optB88-vdW": 0.5, "RPBE": 2.28, "range": "1.78 eV, 160% of their mean size (0.50 eV without RPBE)", "signs": "agree"}, "clean": {"rev-vdW-DF2": 0.22, "r²SCAN+rVV10": 0.36, "optB88-vdW": 0.17, "RPBE": 1.13}}, "rise_of_the_top_from_the_clean_face_eV": {"rev-vdW-DF2": 0.43, "r²SCAN+rVV10": 0.64, "optB88-vdW": 0.33, "RPBE": 1.15, "range": "0.82 eV, 129% of their mean size (0.31 eV without RPBE)", "signs": "agree"}, "rates": {"about": "By transition-state theory, at kT/h over the highest in free energy of the top and the two sides, with no tunnelling, diffusion or count of equivalent paths. Where two fragments meet, a constant is per site, and is to be multiplied by both coverages. The adsorbate's atoms vibrate harmonically on a rigid slab, with imaginary modes and those under 50 cm⁻¹ raised to that, which understates the entropy of what is loosely bound. They leave out the layer's own vibrations and the entropy of its arrangements. The products apart have no energy here, so no rise to them is counted.", "°C": [200, 300, 400], "forward": {"rev-vdW-DF2_zero_point_change_to_the_top_eV": -0.06, "rev-vdW-DF2_prefactor_over_the_top_at_300_°C_per_s": "1.5e+13", "log10_rate_constant_per_s": {"rev-vdW-DF2": [2.4, 4.3, 5.7], "r²SCAN+rVV10": [-1.6, 1.1, 2.9], "optB88-vdW": [2.6, 4.5, 5.9], "RPBE": [-6.8, -3.3, -0.8], "range": [9.4, 7.8, 6.7], "range_without_RPBE": [4.2, 3.4, 3.0]}}, "from_the_gas": {"about": "Of an ideal gas that is trapped at every collision, and then either leaves or takes this step, on 15 sites a nm². It assumes a free way to where the path begins, which may be a ready hole in the layer, so the real chance may be orders of magnitude lower.", "collisions_per_site_and_s_at_10_Pa": [6200.0, 5600.0, 5200.0], "log10_chance_per_collision_if_the_way_in_is_free": {"rev-vdW-DF2": [-9.6, -8.2, -7.2], "r²SCAN+rVV10": [-13.2, -11.2, -9.7], "optB88-vdW": [-7.9, -6.8, -6.0], "RPBE": [-26.8, -22.4, -19.3], "range": [18.9, 15.6, 13.3], "range_without_RPBE": [5.3, 4.4, 3.7]}}}, "in_rev-vdW-DF2": {"apart": {"SiCl4*": "it lies clear of the slab"}, "along_the_path": {"before": {"eV_against_the_top_on_the_structures_mesh": -0.99, "parting_Si2–Cl5_Å": 2.05, "bonded": "it lies clear of the slab"}, "top": {"eV_against_the_top_on_the_structures_mesh": 0.0, "parting_Si2–Cl5_Å": 2.83, "bonded": "Cl to 1 Si and 1 Ti"}, "after": {"eV_against_the_top_on_the_structures_mesh": -0.33, "parting_Si2–Cl5_Å": 3.08, "bonded": "Si to 1 Si; Cl to 1 Si and 1 Ti"}}, "at_the_top": {"bonds_to_the_slab_Å": {"Cl5–Si(s)": [2.64], "Cl5–Ti(s)": [2.68]}, "own_bonds_Å": {"Cl1–Si2": 2.1, "Si2–Cl3": 2.11, "Si2–Cl4": 2.13}, "bader_charge_e": -0.84, "bader_charges_e": {"Cl1": -0.72, "Si2": 1.92, "Cl3": -0.72, "Cl4": -0.71, "Cl5": -0.6}, "work_function_eV": {"the_layer_alone": 4.22, "with_it": 4.83}, "wavenumbers_cm-1": "50i 31 38 42 45 56 64 109 146 146 161 215 382 466 483", "to_the_nearest_spectators_Å": ["Si2–H(l) 2.72", "Cl5–H(l) 2.80", "Cl5–H(l) 2.83"], "structure_Å": "Cl1 0.00 0.00 5.04; Si2 1.67 0.19 3.77; Cl3 3.05 -1.24 4.48; Cl4 2.54 2.07 4.28; Cl5 1.10 -1.05 1.30; Ti(s) 0.27 -0.14 -1.09; Si(s) 1.25 -2.49 -0.91; H(l) -0.22 1.41 2.23; H(l) 2.53 -3.24 2.29; H(l) -0.83 -2.50 2.76"}}, "notes": ["Some of the clean face's values are from a cell of another width.", "In RPBE the reactant lies above the free molecule at this structure, so barriers and rates from that state mean little there."], "run_times": ["a search for a fragment's layers with the learned potential PET-MAD (216 atoms): 9,488 s on 16 vCPUs (AMD EPYC).", "anneals by molecular dynamics, and relaxations with a learned potential, and not DFT (156 atoms): 101 s on one shared H100.", "relaxations with a learned potential, and not DFT (156 atoms): 2 s on one shared H100.", "rev-vdW-DF2 relaxation of a slab in our DFT code, 4 runs (156 atoms): 371 to 689 s each on 16 vCPUs (AMD EPYC).", "rev-vdW-DF2 single point on a slab in our DFT code, with a search for lower electronic states, 3 runs (156 to 161 atoms): 65 to 1,027 s each on 16 vCPUs (AMD EPYC, Intel Xeon).", "a search for a fragment's poses with the learned potential PET-MAD (101 atoms): 699 s on 16 vCPUs (Intel Xeon).", "a search for a step's saddles with the learned potential PET-MAD, 2 runs (101 to 161 atoms): 1,214 to 3,808 s each on 16 vCPUs (AMD EPYC, Intel Xeon).", "a search for a fragment's poses among spectators with the learned potential PET-MAD (161 atoms): 1,402 s on 16 vCPUs (Intel Xeon).", "rev-vdW-DF2 search for a saddle and its ends in our DFT code, with the learned potential PET-MAD choosing the steps (161 atoms): 1,661 s on 16 vCPUs (Intel Xeon).", "r²SCAN+rVV10 single point on a slab in our DFT code, with a search for lower electronic states, 2 runs (156 to 161 atoms): 162 to 201 s each on 16 vCPUs (AMD EPYC, Intel Xeon).", "optB88-vdW single point on a slab in our DFT code, with a search for lower electronic states, 2 runs (156 to 161 atoms): 43 to 80 s each on 16 vCPUs (AMD EPYC, Intel Xeon).", "RPBE single point on a slab in our DFT code, with a search for lower electronic states, 2 runs (156 to 161 atoms): 39 to 72 s each on 16 vCPUs (AMD EPYC, Intel Xeon).", "rev-vdW-DF2 force constants of an adsorbate by finite differences in our DFT code (161 atoms): 1,018 s on 16 vCPUs (Intel Xeon)."]}